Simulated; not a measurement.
{"formula": "CdGaPS", "space_group": "R3m", "property": "point defect", "of": {"defect": "Cd vacancy"}, "method": {"name": "HSE06 supercell at one k-point, with the atoms held where r²SCAN left them after a search in PBEsol, and corrected for its size", "program": "VASP 6.6.1, with our DFT code for the band gap and the permittivities, and pydefect 0.10.1 for the correction", "known_error": "This sort of defect wasn't checked systematically, but donors' levels deeper than 0.1 eV were 0.3 eV from measured ones on average, and anion vacancies' 0.5 eV; it binds localised holes less deeply than our study in r²SCAN, by up to 2 eV in the widest gaps."}, "notes": ["Charges from +4 to −2 were calculated, in a supercell of 48 atoms whose images lie 10.6 Å apart. There, at one mean-value k-point, away from Γ, VASP relaxed 29 defect structures with PBEsol, and then, with r²SCAN, the best at each charge that the defect held. A relaxation stops, often at its first step in the second functional, once it is predicted to gain under 4 meV more in the first or 8 meV in the second, and that gain is counted. One that runs out of steps may have up to 50 meV left. The size correction (after Kumagai and Oba) uses a static permittivity of 10.5 to 10.6 by axis.", "Only the nearest neighbours are listed, so longer bonds may be left out.", "The remaining notes are on the crystal's structure and ground state.", "The gap in r²SCAN is typically 20 to 30% too narrow, by our tests."], "caution": "Some of these results are doubtful; see the notes after them.", "values": {"host_band_gap_eV": 2.13, "stable_charges": [2, 0, -1, -2], "further_charges_may_be_stable": true, "transition_levels": [{"charges": "+2/0", "above_valence_band_eV": null, "below_conduction_band_eV": null}, {"charges": "0/-1", "above_valence_band_eV": null, "below_conduction_band_eV": null}, {"charges": "-1/-2", "above_valence_band_eV": 1.04, "below_conduction_band_eV": 1.09}]}, "structure": {"cell": {"a": 3.949, "c": 19.997}, "sites": [["Cd", "3a", 0, 0, 0], ["Ga", "3a", 0, 0, 0.4949], ["P", "3a", 0, 0, 0.1261], ["S", "3a", 0, 0, 0.6112]], "relaxed_in": "r²SCAN", "starting_structure": "a calculated one, made by putting other elements into a structure from the Materials Project or the Crystallography Open Database and relaxing it with the learned potential PET-OMat"}, "ground_state": {"method": "r²SCAN", "program": "our DFT code", "energy_above_hull_meV_per_atom": 39, "magnetic_order": "none"}, "notes_on_the_results": {"notes": ["VASP then ran HSE06 on seven of the defect's structures and on the perfect cell, with the atoms held. Those are the states that were stable in r²SCAN or might become so, and the hybrid hasn't tested any other charge. The valence-band top is the perfect cell's highest level, moved by r²SCAN's step from its k-point to the true top, and the gap of 2.1 eV is HSE06's by our DFT code.", "A hybrid can put a charge's structures and spins in another order than r²SCAN does, and tends to favour bonds between anions. So any other one that r²SCAN had relaxed was to be repeated too, if by r²SCAN's differences of energy it would come within 0.2 eV of being stable in HSE06, within 0.5 eV at a charge that HSE06 hadn't yet run, or within 0.8 eV where it has more such bonds than r²SCAN's choice. That added one run, at a charge of +2, but that changes none of the stable states.", "As the Fermi level rises through the gap, the defect's charge goes from +2 to 0, then −1, then −2. (−1/−2) lies 1.04 eV above the valence-band top and 1.09 eV below the conduction-band bottom.", "At a charge of −2, its nearest P (at first 2.52 Å away) moves about 0.15 Å inwards, and its 3 nearest S (at first 2.54 Å away) move about 0.2 Å inwards. At a charge of −1, with one unpaired electron and 73% of the atoms' spin on one P, its nearest P (at first 2.52 Å away) moves about 0.2 Å outwards, and its 3 nearest S (at first 2.54 Å away) move about 0.25 Å inwards. At a charge of 0, one S atom nearby moves 1.9 Å towards the site, and then has 1 P at 2.17 Å. At a charge of +2, one S atom nearby moves 2.4 Å, into the empty site, and then has 1 S at 2.14 Å and 1 P at 2.18 Å.", "With self-interaction taken out, the study in r²SCAN traps a hole 1.15 eV from the valence-band top, at a charge of −1. Methods can differ by half an eV or more on such a carrier, even on one structure.", "At a charge of 0 or above, the vacancy's holes can bond the anions around it in many ways. So further starting structures brought those anions together, or moved one towards the empty site. The most promising new structures, if any, were also relaxed in r²SCAN, and count where it finds them clearly lower. A still lower one isn't ruled out. That near the valence-band top, and at so high a charge, (+2/0) may not lie in the gap at all, given the error of the correction for the cell's size.", "The study in r²SCAN has these doubts, which the hybrid hasn't tested. With the Fermi level at the valence-band top, Ga on Cd's site and a distant vacancy of Ga together may cost less, so there this vacancy may turn into such a pair.", "Separate calculations, on this crystal or similar ones, suggest that, at a charge of +4, +3 or +2, the vacancy may have a lower structure than this search found. So the values that this is estimated to change most aren't given, and others may be off by some tenths of an eV. The other values and notes are for the structures that were found, which may persist behind a barrier that wasn't calculated."]}, "run_times": {"this_property": ["Our DFT code, r²SCAN single point (4 atoms, 108 k-points): 5 s on 4 vCPUs (AMD EPYC).", "Our DFT code, HSE06 single point (4 atoms, 108 k-points): 11 s on 16 vCPUs (AMD EPYC).", "Our DFT code, r²SCAN single point with band energies (4 atoms, 256 k-points, bands at 4 k-points): 8 s on 4 vCPUs (AMD EPYC).", "Our DFT code, r²SCAN DFPT Γ-point phonons, permittivity and Born charges with their ground state (4 atoms, 196 k-points, 784-point k-mesh for the density and further k-points of its own for the field's response): 95 s on 4 vCPUs (AMD EPYC).", "pydefect, finite-size charge corrections, 43 runs: 2 to 4 s each on 4 vCPUs, summing to 96 s.", "Its runs, timed or not, include those on the perfect crystal, and the semilocal search for the defect's structures."]}}